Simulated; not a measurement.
{"step": "PO* → O* + P*", "face": "Rh(100)", "about": "Part of a network of reactions for the thermal atomic layer deposition of Rh on itself. The slab was cut from the crystal at rev-vdW-DF2's lattice (a = 3.811 Å), and is 7.6 Å thick, with its lowest 60% of atoms held. In rev-vdW-DF2 its surface energy is 14% above that of the lowest face that was tried, (111). In rev-vdW-DF2's tests of this slab with Cl, CO and an adatom, a finer k-mesh than the energies' moved an energy of adsorption by up to 0.01 eV (0.6%), a wider cell (where the site was the same) by 0.007 eV (0.4%), and more held layers by 0.02 eV (1.1%), where the percentages are of those energies' mean size.", "method": "Plane-wave PAW DFT in our DFT code. rev-vdW-DF2 made the structures and vibrations, from starts that learned potentials proposed, and r²SCAN+rVV10, optB88-vdW and RPBE are single points on those structures. optB88-vdW is close kin to rev-vdW-DF2, so their agreement shows little, and RPBE has no dispersion, so it binds large fragments too weakly. A star marks what is adsorbed. Each fragment is alone in its cell on a clean face, where a film that grows is crowded and rough. Energies are electronic, with no zero-point energy unless they say so. The slab is Rh80, with its lowest 48 atoms held, in a cell of 1.16 nm² by 22.5 Å, with a dipole correction. Its k-mesh is 2×2 shifted for structures and 3×3 for energies, which are extrapolated from a Gaussian smearing of 0.2 eV. Each energy had a search for lower electronic states. rev-vdW-DF2's also tested for a magnet, and the other methods have spin only where it found one. Wavenumbers are with the slab held still, so by the reduced mass the stretch of a bond to one of its atoms is too low, by up to about half where that atom is much the lighter. Reactants and products are each at their lowest found, and apart, from runs that aren't among those timed here. Atoms count as bonded within 1.22 times the sum of their covalent radii plus 0.1 Å, and hollows of different stacking aren't told apart.", "search": "The learned potential PET-MAD began 18 scans and 40 guesses with the bonds half made, and refined the lowest, which it also tried at 24 other places. Another learned potential climbed from 32 copies of the lowest tops. DFT tried 2 of the lowest paths, and a lower one may exist. Moves between sites and conformers are taken to be faster than the step. One calculator jumped between all these structures, which is the likely cause of any warning on its trajectory's energy.", "known_errors": ["Against 15 barriers of small molecules on Ru, Rh, Ir and NiAl, derived from measurements (three are those of functionals that match molecular beams, one of them RPBE), the mean absolute error was 0.41 eV (46% of the mean size) in rev-vdW-DF2, 0.50 (55%) in r²SCAN+rVV10, 0.35 (39%) in optB88-vdW and 0.16 (18%) in RPBE. On average rev-vdW-DF2 put the 7 from the gas 0.56 eV (77%) too low, the 5 splittings on the surface 0.29 eV (31%) too low and the 3 recombinations 0.28 eV (22%) too high. In rev-vdW-DF2, 29 differences between them of over 0.2 eV (0.87 on average) were 58% off, and 86% had the right sign. So rev-vdW-DF2 missed our pass mark (0.2 eV and 25%, with differences under 50% off and 85% right in sign). RPBE met it. Trends between faces are barely tested. No measured case had a halogen, a precursor or a large ligand, or was on Mo or a silicide.", "No measured case had B, Si, P, a bare cluster or a C–C scission, and the error in an energy of formation grows with each atom.", "A random 162 steps were searched again on PET-MAD alone, about three times as hard and from another seed. In rev-vdW-DF2 its top was over 0.1 eV lower (about 14% of a typical barrier) in 24, and that much higher in 11. Only 10 of the lower ones were converged saddles that lead to the products, and those were at most 0.5 eV lower.", "As a test of the program alone, VASP made r²SCAN+rVV10 single points on the same structures for 1099 steps of smaller fragments without spin. Its barriers differed from our DFT code's by a mean 0.004 eV (0.6% of their mean size), and by at most 0.03."], "outcome": "The top is a saddle that was converged on DFT's forces, with a negative curvature along its mode. DFT relaxations from its two sides gave the structures before and after it. Those could stop at 0.05 eV/Å, so either may be a shelf and no true minimum.", "top_above_the_reactants_eV": {"rev-vdW-DF2": 1.51, "r²SCAN+rVV10": 1.62, "optB88-vdW": 1.53, "RPBE": 1.78, "range": "0.27 eV, 17% of their mean size (0.11 eV without RPBE)"}, "reaction_energy_eV": {"rev-vdW-DF2": 0.01, "r²SCAN+rVV10": -0.08, "optB88-vdW": 0.03, "RPBE": 0.34, "range": "0.42 eV, 365% of their mean size (0.11 eV without RPBE)", "signs": "differ, but only by RPBE's"}, "rates": {"about": "By transition-state theory, at kT/h over the highest in free energy of the top and the two sides, with no tunnelling, diffusion or count of equivalent paths. Where two fragments meet, a constant is per site, and is to be multiplied by both coverages. The adsorbate's atoms vibrate harmonically on a rigid slab, with imaginary modes and those under 50 cm⁻¹ raised to that, which understates the entropy of what is loosely bound.", "°C": [200, 300, 400], "forward": {"rev-vdW-DF2_zero_point_change_to_the_top_eV": -0.05, "rev-vdW-DF2_prefactor_over_the_top_at_300_°C_per_s": "3.2e+12", "log10_rate_constant_per_s": {"rev-vdW-DF2": [-3.1, -0.4, 1.6], "r²SCAN+rVV10": [-4.3, -1.4, 0.7], "optB88-vdW": [-3.3, -0.5, 1.5], "RPBE": [-6.0, -2.8, -0.5], "range": [2.9, 2.4, 2.1], "range_without_RPBE": [1.2, 1.0, 0.9]}}, "backward": {"rev-vdW-DF2_zero_point_change_to_the_top_eV": -0.01, "rev-vdW-DF2_prefactor_over_the_top_at_300_°C_per_s": "5.3e+12", "log10_rate_constant_per_s": {"rev-vdW-DF2": [-3.2, -0.4, 1.5], "r²SCAN+rVV10": [-5.3, -2.1, 0.1], "optB88-vdW": [-3.1, -0.3, 1.6], "RPBE": [-2.5, 0.2, 2.0], "range": [2.8, 2.3, 1.9], "range_without_RPBE": [2.2, 1.8, 1.5]}}}, "in_rev-vdW-DF2": {"apart": {"PO*": "P to 4 Rh", "O*": "O to 4 Rh", "P*": "P to 4 Rh"}, "along_the_path": {"before": {"eV_against_the_top_on_the_structures_mesh": -0.87, "parting_O1–P2_Å": 1.64, "bonded": "O to 2 Rh; P to 4 Rh"}, "top": {"eV_against_the_top_on_the_structures_mesh": 0.0, "parting_O1–P2_Å": 2.11, "bonded": "O to 2 Rh; P to 4 Rh"}, "after": {"eV_against_the_top_on_the_structures_mesh": -1.34, "parting_O1–P2_Å": 4.25, "bonded": "O to 2 Rh; P to 4 Rh"}}, "at_the_top": {"bonds_to_the_slab_Å": {"O1–Rh(s)": [2.04, 2.04], "P2–Rh(s)": [2.31, 2.31, 2.41, 2.41]}, "own_bonds_Å": {"O1–P2": 2.11}, "bader_charge_e": -0.48, "bader_charges_e": {"O1": -0.78, "P2": 0.3}, "work_function_eV": {"clean": 5.37, "with_it": 5.48}, "d_band_centre_of_the_bonded_atoms_when_clean_eV": -1.69, "largest_move_of_a_slab_atom_Å": 0.14, "wavenumbers_cm-1": "343i 171 214 250 316 449", "structure_Å": "O1 0.00 0.00 1.45; P2 2.11 0.00 1.40; Rh(s) 0.63 -1.40 0.11; Rh(s) 0.63 1.40 0.11; Rh(s) 3.40 -1.37 0.08; Rh(s) 3.40 1.37 0.08"}}, "run_times": ["a search for a fragment's poses with the learned potential PET-MAD (82 atoms): 192 s on 16 vCPUs (AMD EPYC).", "a search for a step's saddles with the learned potential PET-MAD (82 atoms): 1,346 s on 16 vCPUs (Intel Xeon).", "rev-vdW-DF2 search for a saddle and its ends in our DFT code, with the learned potential PET-MAD choosing the steps (82 atoms): 2,076 s on 16 vCPUs (Intel Xeon).", "rev-vdW-DF2 relaxation of a slab in our DFT code (80 atoms): 67 s on 16 vCPUs (Intel Xeon).", "rev-vdW-DF2 single point on a slab in our DFT code, with a search for lower electronic states, 3 runs (80 to 82 atoms): 26 to 531 s each on 16 vCPUs (AMD EPYC).", "r²SCAN+rVV10 single point on a slab in our DFT code, with a search for lower electronic states, 2 runs (80 to 82 atoms): 247 to 309 s each on 16 vCPUs (Intel Xeon).", "optB88-vdW single point on a slab in our DFT code, with a search for lower electronic states, 2 runs (80 to 82 atoms): 98 s each on 16 vCPUs (Intel Xeon).", "RPBE single point on a slab in our DFT code, with a search for lower electronic states, 2 runs (80 to 82 atoms): 41 to 52 s each on 16 vCPUs (Intel Xeon).", "searches for saddles and their ends with a learned potential, and not DFT (82 atoms): 14 s on one shared H100.", "rev-vdW-DF2 force constants of an adsorbate by finite differences in our DFT code (82 atoms): 318 s on 16 vCPUs (AMD EPYC)."]}